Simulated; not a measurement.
{"formula": "CaCr2Se4", "space_group": "P2/m", "property": "band gap and magnetic moments under pressure", "method": {"name": "r²SCAN, from cells of slightly less and more volume with the shape and atoms relaxed, at 0 K", "program": "dft", "known_error": "In our tests of r²SCAN on nine mostly stiff crystals without moments, the gap's dE/d ln V was on average 1.0 eV from the measured one and its dE/dP 7 meV per GPa, though a soft crystal's error per GPa can be many times that, and those tests say nothing of a magnet's slopes."}, "notes": ["The remaining notes are on the crystal's structure and ground state.", "r²SCAN can choose the wrong magnetic order, or give one to a crystal that really has none."], "caution": "The crystal's structure or ground state is in some doubt; see the notes after the results.", "values": {"gap_slope_with_pressure_meV_per_GPa": 37.9, "gap_slope_with_log_volume_eV": -2.05, "least_direct_gap_slope_with_log_volume_eV": -1.9, "log_moment_slope_with_log_volume": 0.36, "hydrostatic_bulk_modulus_GPa": 54.1}, "structure": {"cell": {"a": 6.394, "b": 3.782, "c": 6.95, "beta": 107.52}, "sites": [["Ca", "1a", 0, 0, 0], ["Cr", "1f", 0, 0.5, 0.5], ["Cr", "1g", 0.5, 0, 0.5], ["Se", "2m", 0.2363, 0, 0.7071], ["Se", "2n", 0.2689, 0.5, 0.2911]], "relaxed_in": "r²SCAN", "starting_structure": "a calculated one, made by putting other elements into a structure from the Materials Project or the Crystallography Open Database and relaxing it with the learned potential PET-OMat"}, "ground_state": {"method": "r²SCAN", "program": "dft", "energy_above_hull_meV_per_atom": 32, "band_gap_eV": 0.66, "magnetic_order": "ferromagnetic", "kind_of_order_is_decided_in_this_method": false}, "notes_on_the_results": {"notes": ["With 2% less and more volume (steps of 0.02 in ln V), and the shape and atoms relaxed, in the same magnetic order, the pressure changes by +1.13 and −1.04 GPa, which is a bulk modulus of 54.1 GPa. Each 1% of volume changes a by 0.24%, b by 0.26% and c by 0.45%, and the angles too.", "The r²SCAN gap changes by +41 meV when squeezed and by −41 meV when stretched, so dE/d ln V is −2.05 eV and dE/dP is 37.9 meV per GPa.", "The least direct gap changes by +38 meV when squeezed and by −38 meV when stretched, so its dE/d ln V is −1.90 eV and its dE/dP is 35.1 meV per GPa.", "The integral of the spin density's size, which is 1.02 μB per atom, changes by −0.70% when squeezed and by +0.72% when stretched, so d ln m/d ln V is 0.36. The net moment doesn't change.", "The remaining notes are on the crystal's structure and ground state.", "The magnetic order is undecided, since the lowest states are too close to rank with confidence.", "The gap depends on the order: in r²SCAN and on the same k-points, another state, with opposed spins and no net moment, has a gap that is 0.22 eV wider.", "Without a U, the gap in r²SCAN of a compound with moments on an open d shell can be several times too narrow."]}, "run_times": {"this_property": ["r²SCAN relaxation in a fixed cell, 7 runs (7 atoms, 240 k-points, spin-polarised): from 13 s (2 steps) to 26 s (4 steps) on 16 vCPUs (AMD EPYC), summing to 2.2 min.", "r²SCAN single point with band energies, 3 runs (7 atoms, 240 k-points, bands at 75 k-points, spin-polarised): 12 to 13 s each on 16 vCPUs (AMD EPYC), summing to 37 s.", "Together these used 45 vCPU-minutes."]}}